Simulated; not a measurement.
{"formula": "CaPbSe2", "space_group": "P4/mmm", "property": "refractive index and optical absorption", "method": {"name": "r²SCAN+rVV10 by independent particles, moved to HSE06's gap, without excitons, local fields, phonons or spin–orbit coupling", "program": "dft", "known_error": "In our test on PbTe, whose gap spin–orbit coupling nearly closes, this method falsely made it a solar cell of 28% efficiency."}, "notes": ["If p, d or f levels of Pb form a band edge, spin–orbit coupling mixes them, which can shrink the spread between polarisations.", "The onsets share the error of HSE06's gap. In our tests on 56 compounds of Tl, Pb or Bi, HSE06 without spin–orbit coupling missed the measured gap by 0.5 eV on average, and was usually too wide.", "The remaining notes are on the crystal's structure and ground state.", "The ground state's two gaps alone don't show whether spin–orbit coupling has inverted the bands.", "Without spin–orbit coupling, the gap in r²SCAN+rVV10 of a compound of Pb, Bi or Po can be far wider than the real one, as it is in PbTe and Bi₂Te₃.", "With spin–orbit coupling a gap in r²SCAN+rVV10 is usually too narrow, unless the bands are inverted, so it needn't be nearer the real one than the gap without."], "caution": "Some of these results are doubtful; see the notes after them.", "values": {"refractive_index_at_long_wavelengths": 3.27, "electronic_permittivity": 10.7, "refractive_index_at_589_nm": 4.13, "refractive_index_at_589_nm_by_polarisation": {"across c": 4.19, "along c": 4.0}, "birefringence_at_long_wavelengths": 0.088, "birefringence_at_589_nm": 0.188, "abbe_number": null, "onset_of_direct_absorption_at_1_per_μm_eV": 1.27, "onset_above_band_gap_eV": 0.25, "onset_of_direct_absorption_at_10_per_μm_eV": 1.99, "direct_absorption_at_589_nm_per_μm": 13, "efficiency_of_an_ideal_solar_cell_0.5_μm_thick_by_direct_absorption_percent": 26.4}, "structure": {"cell": {"a": 4.275, "c": 6.04}, "sites": [["Ca", "1a", 0, 0, 0], ["Pb", "1d", 0.5, 0.5, 0.5], ["Se", "1b", 0, 0, 0.5], ["Se", "1c", 0.5, 0.5, 0]], "relaxed_in": "r²SCAN+rVV10", "starting_structure": "a calculated one from the Materials Project"}, "ground_state": {"method": "r²SCAN+rVV10", "program": "dft", "energy_above_hull_meV_per_atom": 16, "magnetic_order": "none"}, "notes_on_the_results": {"notes": ["Spin–orbit coupling takes much of HSE06's gap, so this spectrum, which lacks it, may be far from the real one.", "Every transition is moved up by 0.12 eV, which makes the least direct gap 1.02 eV, as in HSE06. That is also its band gap.", "The transition across r²SCAN+rVV10's least direct gap, at R, is allowed: its Kane energy 2|p|²/m is 1.87 eV, as a mean over polarisations (2.8 across c and 0.00 along c).", "Some polarisation reaches 1 per μm at 1.16 eV, and at 1.45 eV all of them do, a spread of 0.29 eV. By axis, it is first reached at 1.16 eV across c and 1.45 eV along c.", "Up to 8 eV, the mean ε₂, smoothed by 0.1 eV, has peaks of 18 at 3.0 eV and 9.1 at 5.3 eV.", "Light of 589 nm lies above the direct gap, so the index there is the real part of a complex one, which we haven't tested and which can change fast with the wavelength. The mean index rises by 0.3018 from 656 to 486 nm, for an Abbe number of 10.4, which doesn't count, since the crystal absorbs at or near those wavelengths.", "Sunlight (AM1.5G) offers 47.0 mA/cm² above the band gap of 1.02 eV, of which a film 500 nm thick on a mirror, with no reflection at its front, absorbs 39.5. With only the radiative loss of a perfect absorber with that gap, a film's efficiency would be 26.4%.", "Spin–orbit coupling, which is left out, narrows the least direct gap by 0.79 eV, and may move the onsets by as much. A solar cell's efficiency could be far from this one.", "Spin–orbit coupling may invert these bands, which would make this spectrum's edge false."]}, "run_times": {"this_property": ["HSE06 single point with band energies (4 atoms, 245 k-points, bands at 5 k-points): 15 s on 16 vCPUs (AMD EPYC).", "r²SCAN+rVV10 single point with independent-particle optics (4 atoms, 150 k-points, 75-point k-mesh for the optics, 54 bands, k·p interpolation between the k-points): 28 s on 4 vCPUs (Intel Xeon).", "r²SCAN+rVV10 single point with independent-particle optics (4 atoms, 150 k-points, 1 k-point for the optics, 12 empty bands): 9 s on 4 vCPUs (Intel Xeon).", "Together these used 6.5 vCPU-minutes."]}}